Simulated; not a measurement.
{"formula": "GaTeI", "space_group": "Pmn2_1", "property": "refractive index and optical absorption", "method": {"name": "r²SCAN with spin–orbit coupling, by independent particles, with the shift that would give HSE06's gap without the coupling, and without excitons, local fields or phonons", "program": "dft", "known_error": "In our tests it missed 15 measured gaps of compounds of Tl, Pb or Bi by 0.4 eV on average, mostly too low, and eight refractive indices were 4% too high."}, "notes": ["Each transition is smeared by 0.1 eV, which limits how well an onset is placed.", "Local fields would lower the index and the absorption most for light polarised perpendicular to its layers. In our tests on four layered semiconductors, that index less the one within the layers was 0.2 to 0.6 too high, so a large birefringence may be half the real one, and a small one many times too small or of the wrong sign.", "The onsets share the error of HSE06's gap. In our tests on 150 semiconductors to which it gave 1 to 4 eV, HSE06 missed the measured gap by 0.3 eV on average, and was up to about 1 eV too narrow in ionic ones.", "The remaining notes are on the crystal's structure and ground state.", "The gap in r²SCAN+rVV10 is typically 20 to 30% too narrow, by our tests.", "With spin–orbit coupling a gap in r²SCAN+rVV10 is usually too narrow, so it needn't be nearer the real one than the gap without."], "structure": {"cell": {"a": 4.151, "b": 8.437, "c": 5.968}, "sites": [["Ga", "2a", 0, 0.1152, 0], ["Te", "2a", 0, 0.8476, 0.2257], ["I", "2a", 0, 0.3629, 0.2396]], "relaxed_in": "r²SCAN+rVV10", "starting_structure": "a calculated one from the Alexandria database"}, "values": {"refractive_index_at_long_wavelengths": 2.59, "electronic_permittivity": 6.7, "refractive_index_at_589_nm": 2.92, "refractive_index_at_589_nm_by_polarisation": {"along a": 3.0, "along b": 2.8, "along c": 2.95}, "birefringence_at_long_wavelengths": 0.068, "birefringence_at_589_nm": 0.196, "abbe_number": null, "onset_of_direct_absorption_at_1_per_μm_eV": 2.31, "onset_above_band_gap_eV": 0.3, "onset_of_direct_absorption_at_10_per_μm_eV": 2.77, "direct_absorption_at_589_nm_per_μm": 0, "efficiency_of_an_ideal_solar_cell_0.5_μm_thick_by_direct_absorption_percent": 14.2}, "ground_state": {"method": "r²SCAN+rVV10", "program": "dft", "energy_above_hull_meV_per_atom": 0, "magnetic_order": "none"}, "notes_on_the_results": {"notes": ["Every transition is moved up by 0.48 eV, which without the coupling would make the least direct gap 2.52 eV, as in HSE06. The coupling narrows r²SCAN's least direct gap by 0.30 eV, to 1.74 eV, which the shift makes 2.22 eV. It narrows r²SCAN's band gap by 0.26 eV, and the same change turns the 2.27 eV in HSE06 into 2.01 eV.", "Some polarisation reaches 1 per μm at 2.24 eV, and at 2.47 eV all of them do, a spread of 0.24 eV. By axis, it is first reached at 2.24 eV along a, 2.47 eV along b and 2.35 eV along c.", "Up to 9 eV, the mean ε₂, smoothed by 0.1 eV, has a peak of 9.3 at 5.3 eV.", "The mean index rises by 0.3996 from 656 to 486 nm, for an Abbe number of 4.8, which doesn't count, since the crystal absorbs at or near those wavelengths.", "Sunlight (AM1.5G) offers 14.4 mA/cm² above the band gap of 2.01 eV, of which a film 500 nm thick on a mirror, with no reflection at its front, absorbs 9.1 by direct transitions. With only the radiative loss of a perfect absorber with that gap, a film's efficiency would be 14.2%.", "Without the coupling, by the same functional and shift, absorption would reach 1 per μm at 2.58 eV, which is 0.31 eV above its band gap of 2.27 eV; the spread between polarisations would be 0.34 eV; the index at 589 nm would be 2.84; a film's efficiency would be 9.7%."]}, "run_times": {"this_property": ["r²SCAN single point, 2 runs (6 atoms): 14 s (48 k-points) and 30 s (200 k-points) on 4 vCPUs (Intel Xeon).", "r²SCAN single point with band energies, 2 runs (6 atoms, 48 k-points): 16 s (bands at 15 k-points) and 30 s (bands at 81 k-points) on 4 vCPUs (Intel Xeon).", "HSE06 single point with band energies (6 atoms, 64 k-points, bands at 3 k-points): 36 s on 16 vCPUs (Intel Xeon).", "r²SCAN+SOC single point with band energies (6 atoms, 48 k-points, with a search for the band edges over many further k-points): 13 s on 16 vCPUs (Intel Xeon).", "r²SCAN+SOC single point with independent-particle optics (6 atoms, 90 k-points, 5,760-point k-mesh for the optics, 166 bands): 15 min on 16 vCPUs (Intel Xeon).", "r²SCAN single point with independent-particle optics (6 atoms, 90 k-points, 5,760-point k-mesh for the optics, 83 bands): 2.0 min on 16 vCPUs (Intel Xeon).", "r²SCAN single point with independent-particle optics (6 atoms, 90 k-points, 45-point k-mesh for the optics, 83 bands, k·p interpolation between the k-points): 41 s on 4 vCPUs (Intel Xeon).", "Together these used 4.9 vCPU-hours."]}}